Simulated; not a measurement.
{"formula": "CuScSn2S5", "space_group": "Cmc2_1", "property": "band gap", "method": {"name": "HSE06, without phonons or spin–orbit coupling, but for the values that name the coupling", "program": "dft", "known_error": "In our tests on 80 compounds of Cu or Ag, HSE06 missed the measured gap by 0.35 eV on average, and was usually too narrow."}, "notes": ["HSE06's band edges were sought on its k-mesh, at points where the ground state's bands lie at or near their edges, and where its own levels pointed to a narrower gap. So a place that symmetry doesn't fix is usually taken from those bands, and is only rough.", "The change that spin–orbit coupling makes to the gap is from HSE06 made self-consistent with it.", "Coordinates of k are in the reciprocal axes of the conventional cell."], "structure": {"cell": {"a": 3.697, "b": 16.913, "c": 12.879}, "sites": [["Cu", "4a", 0, 0.0802, 0], ["Sc", "4a", 0, 0.2968, 0.3698], ["Sn", "4a", 0, 0.3527, 0.0975], ["Sn", "4a", 0, 0.4395, 0.784], ["S", "4a", 0, 0.0221, 0.1571], ["S", "4a", 0, 0.1385, 0.3765], ["S", "4a", 0, 0.2091, 0.7237], ["S", "4a", 0, 0.2167, 1.001], ["S", "4a", 0, 0.4457, 0.402]], "relaxed_in": "r²SCAN", "starting_structure": "a calculated one from the Alexandria database"}, "values": {"band_gap_eV": 1.0, "gap_type": "indirect", "valence_top_at": "Γ", "conduction_bottom_at": "near k = (0.45, 1, 0)", "least_direct_gap_eV": 1.15, "least_direct_gap_at": "Γ", "band_gap_with_spin_orbit_eV": 0.99, "least_direct_gap_with_spin_orbit_eV": 1.15}, "ground_state": {"method": "r²SCAN", "program": "dft", "energy_above_hull_meV_per_atom": 81, "band_gap_eV": 0.34, "band_gap_with_spin_orbit_eV": 0.34, "magnetic_order": "none"}, "run_times": {"this_property": ["HSE06 single point with band energies (18 atoms, 81 k-points, bands at 7 k-points): 45 s on 32 vCPUs (AMD EPYC).", "HSE06 single point with band energies (18 atoms, 10 k-points, bands at 1 k-point): 18 s on 16 vCPUs (AMD EPYC).", "HSE06 single point (18 atoms, 81 k-points): 34 s on 32 vCPUs (AMD EPYC).", "HSE06+SOC single point with band energies (18 atoms, 10 k-points, bands at 1 k-point): 61 s on 32 vCPUs (AMD EPYC).", "Together these used 79 vCPU-minutes."]}}